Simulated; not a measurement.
{"formula": "K2BiPaO6", "space_group": "Fm-3m", "property": "refractive index and optical absorption", "method": {"name": "r²SCAN by independent particles, moved to HSE06's gap, without excitons, local fields, phonons or spin–orbit coupling", "program": "dft", "known_error": "In our tests on 54 crystals with direct gaps over 1.2 eV, it missed the refractive index measured below the gap by 3% on average, while Abbe numbers were about a quarter too high, and absorption near the edge was often only half the measured."}, "notes": ["If p, d or f levels of Bi and Pa form a band edge, spin–orbit coupling mixes them, which can brighten a weak or forbidden transition, though not one that parity forbids. r²SCAN misplaces the f levels of Pa, so the transitions from or to them are unreliable.", "The onsets share the error of HSE06's gap. In our three tests on gaps that end in an empty f level, HSE06 without spin–orbit coupling lay 0 to 1.1 eV above the measured optical gap.", "The remaining notes are on the crystal's structure and ground state.", "Few compounds of Pa have been made, so a missing competing phase is likelier than usual.", "Where empty 5f levels set the gap, that in r²SCAN can be far narrower than a hybrid functional's, and we haven't tested it against measurement.", "With spin–orbit coupling a gap in r²SCAN is usually too narrow, so it needn't be nearer the real one than the gap without."], "values": {"refractive_index_at_long_wavelengths": 2.06, "electronic_permittivity": 4.26, "refractive_index_at_589_nm": 2.15, "abbe_number": 15, "onset_of_direct_absorption_at_1_per_μm_eV": 3.52, "onset_above_band_gap_eV": 0.4, "onset_of_direct_absorption_at_10_per_μm_eV": 3.71, "direct_absorption_at_589_nm_per_μm": 0, "efficiency_of_an_ideal_solar_cell_0.5_μm_thick_by_direct_absorption_percent": 1.2}, "structure": {"cell": {"a": 8.521}, "sites": [["K", "8c", 0.25, 0.25, 0.25], ["Bi", "4a", 0, 0, 0], ["Pa", "4b", 0.5, 0.5, 0.5], ["O", "24e", 0.2471, 0, 0]], "relaxed_in": "r²SCAN", "starting_structure": "a calculated one from the Alexandria database"}, "ground_state": {"method": "r²SCAN", "program": "dft", "energy_above_hull_meV_per_atom": 0, "magnetic_order": "none"}, "notes_on_the_results": {"notes": ["Every transition is moved up by 1.00 eV, which makes the least direct gap 3.23 eV, as in HSE06. The band gap in HSE06 is 3.12 eV, and without phonons nothing is absorbed between the two.", "The transition across r²SCAN's least direct gap, at X, is forbidden or nearly so: its Kane energy 2|p|²/m is under 0.01 eV. The first transition at that point whose mean Kane energy is 1 eV or more lies 0.61 eV higher.", "Up to 10 eV, the mean ε₂, smoothed by 0.1 eV, has 5 peaks, of which the lowest in energy and the most prominent are 5.2 at 3.9 eV, 4.2 at 5.6 eV, 3.8 at 6.0 eV and 5.5 at 7.6 eV.", "Sunlight (AM1.5G) offers 1.3 mA/cm² above the band gap of 3.12 eV, of which a film 500 nm thick on a mirror, with no reflection at its front, absorbs 0.5 by direct transitions. With only the radiative loss of a perfect absorber with that gap, a film's efficiency would be 1.2%.", "Spin–orbit coupling, which is left out, widens the least direct gap by 0.06 eV, and may move the onsets by as much. A solar cell's efficiency could be far from this one."]}, "run_times": {"this_property": ["HSE06 single point with band energies (10 atoms, 4×4×4 k-mesh, bands at 1 k-point): 16 s on 16 vCPUs (Intel Xeon).", "r²SCAN single point with independent-particle optics (10 atoms, 5×5×5 k-mesh, 86 bands, k·p interpolation between the k-points): 37 s on 4 vCPUs (Intel Xeon).", "r²SCAN single point with independent-particle optics (10 atoms, 5×5×5 k-mesh, 1 k-point for the optics, 28 empty bands): 8 s on 4 vCPUs (Intel Xeon).", "Together these used 7.3 vCPU-minutes."]}}